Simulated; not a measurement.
{"formula": "C15H11ClO2", "space_group": "P-1", "property": "Bader charges", "method": {"name": "r²SCAN+rVV10, with Bader's analysis of the density", "program": "our DFT code", "known_error": "In our tests on over 100 crystals, our DFT code's and VASP's mean charges of an element differed by 0.01 e in the median, and by about 0.3 e at most, in perchlorates, where our DFT code's match a calculation with all the electrons."}, "notes": ["Sites are numbered by element in the order of the structure's list, and are given only where an element's atoms differ by 0.05 e or more.", "A Bader charge is not an oxidation state: in a salt it's usually smaller, and in an alloy it also counts how the atoms share the space.", "Our own script averages the atoms' charges, and gives any maximum of the density on a bond between two like atoms of a non-metal or metalloid to those atoms.", "The remaining notes are on the crystal's structure and ground state.", "In a crystal of molecules, the gap in r²SCAN+rVV10 was typically 35 to 45% narrower than by G₀W₀ in our tests."], "structure": {"cell": {"a": 6.072, "b": 7.039, "c": 12.934, "alpha": 89.99, "beta": 94.53, "gamma": 89.76}, "sites": [["C", "2i", -0.0117, 0.3834, 0.3199], ["C", "2i", 0.0737, 0.3442, 0.2258], ["C", "2i", 0.1174, 0.1074, 0.7214], ["C", "2i", 0.1163, 0.3421, 0.4107], ["C", "2i", 0.1828, 0.1392, 0.6221], ["C", "2i", 0.2405, 0.1308, 0.9194], ["C", "2i", 0.2597, 0.1578, 0.806], ["C", "2i", 0.2839, 0.2661, 0.2202], ["C", "2i", 0.3283, 0.2662, 0.4082], ["C", "2i", 0.389, 0.2188, 0.6075], ["C", "2i", 0.4105, 0.2291, 0.312], ["C", "2i", 0.4217, 0.7182, 0.1039], ["C", "2i", 0.4622, 0.2425, 0.7921], ["C", "2i", 0.47, 0.7287, 0.3061], ["C", "2i", 0.4774, 0.2382, 0.5039], ["H", "2i", 0.0411, 0.9578, 0.269], ["H", "2i", 0.0492, 0.3708, 0.4838], ["H", "2i", 0.0881, 0.189, 0.9467], ["H", "2i", 0.0739, 0.0961, 0.5563], ["H", "2i", 0.1754, 0.5561, 0.6778], ["H", "2i", 0.253, -0.0205, 0.9401], ["H", "2i", 0.2712, 0.8055, 0.0906], ["H", "2i", 0.3469, 0.2372, 0.1456], ["H", "2i", 0.3104, 0.6683, 0.3186], ["H", "2i", 0.376, 0.5691, 0.092], ["H", "2i", 0.4246, 0.8296, 0.6899], ["O", "2i", 0.3219, 0.7663, 0.5024], ["O", "2i", 0.4231, 0.2326, 0.9697], ["Cl", "2i", 0.0889, 0.607, 0.8876]], "relaxed_in": "r²SCAN+rVV10", "starting_structure": "a measured one from the Crystallography Open Database"}, "values": {"mean_charges_e": {"C": 0.11, "H": 0.07, "O": -1.14, "Cl": -0.24}, "charges_of_unlike_sites_e": {"C1": 0.02, "C2": 0.01, "C3": -0.02, "C4": -0.02, "C5": -0.02, "C6": 0.48, "C7": -0.05, "C8": -0.01, "C9": -0.03, "C10": -0.04, "C11": -0.03, "C12": 0.49, "C13": -0.04, "C14": -0.02, "C15": 1.0, "H1": 0.07, "H2": 0.09, "H3": 0.04, "H4": 0.08, "H5": 0.09, "H6": 0.05, "H7": 0.02, "H8": 0.11, "H9": 0.09, "H10": 0.06, "H11": 0.1, "O1": -1.18, "O2": -1.09}, "mean_basin_volumes_Å3": {"C": 9.9, "H": 6.0, "O": 15.8, "Cl": 28.7}}, "ground_state": {"method": "r²SCAN+rVV10", "program": "our DFT code", "energy_above_hull_meV_per_atom": 230, "magnetic_order": "none"}, "notes_on_the_results": {"notes": ["The remaining notes are on the crystal's structure and ground state.", "Its volume ends 8% smaller than in the measured structure from which it began. The calculation leaves out thermal and zero-point expansion."]}, "run_times": {"this_property": ["Our DFT code, r²SCAN+rVV10 single point with Bader charges (58 atoms, 72 k-points): 37 s on 16 vCPUs (AMD EPYC)."]}}